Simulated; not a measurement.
{"formula": "Pd6PtCu2", "space_group": "P4_2/mnm", "property": "electric field gradients and quadrupole couplings", "method": {"name": "r²SCAN", "program": "our DFT code", "known_error": "These runs use our DFT code's usual PAW data, as the ground state did."}, "notes": ["The gradients are for atoms at rest. Vzz is the tensor's principal value of largest size. A coupling is the size of eQVzz/h, for the isotope's tabulated quadrupole moment Q (Stone, IAEA, INDC(NDS)-0833, 2021). A site's number counts its element's sites in the structure's order.", "Spin–orbit coupling is left out, which can move the gradients at and beside Pt. In our tests it moved some heavy elements' by next to nothing, and Bi's in Bi₂Se₃ by over half.", "We haven't compared a gradient at Pt with measurement, so the known error doesn't cover it.", "The gradients are those of the magnetic state, whose order, uneven filling of the orbitals or slight distortion can give a site a gradient or an asymmetry that the structure's symmetry forbids. Where it makes a site's atoms differ, the largest is given. An NQR line leaves out the hyperfine field of that order, which would split it.", "The remaining notes are on the crystal's structure and ground state.", "The magnetic orders were compared without spin–orbit coupling, which is strong on Pt, and can change which is lowest."], "caution": "Some of these results are doubtful; see the notes after them.", "structure": {"cell": {"a": 8.193, "c": 3.836}, "sites": [["Pd", "4f", 0.3347, 0.3347, 0], ["Pd", "8i", 0.0002, 0.3302, 0], ["Pt", "2a", 0, 0, 0], ["Cu", "4g", 0.3334, 0.6666, 0]], "relaxed_in": "r²SCAN", "starting_structure": "a calculated one from the Alexandria database"}, "values": {"sites": {"Pd1": {"Vzz_1e21_V_per_m2": 1.01, "asymmetry": 0.57, "isotope": "105Pd", "quadrupole_coupling_size_MHz": 16.1, "highest_NQR_line_MHz": 4.58}, "Pd2": {"Vzz_1e21_V_per_m2": -1.82, "asymmetry": 0.7, "isotope": "105Pd", "quadrupole_coupling_size_MHz": 29.1, "highest_NQR_line_MHz": 8.09}, "Pt": {"Vzz_1e21_V_per_m2": -1.62, "asymmetry": 0.65, "Vzz_axis": "at right angles to c"}, "Cu": {"Vzz_1e21_V_per_m2": 0.22, "asymmetry": 0.42, "isotope": "63Cu", "quadrupole_coupling_size_MHz": 1.18, "highest_NQR_line_MHz": 0.608}}}, "ground_state": {"method": "r²SCAN", "program": "our DFT code", "energy_above_hull_meV_per_atom": 18, "magnetic_order": "ferromagnetic"}, "notes_on_the_results": {"notes": ["At Pt, a coarser mesh of k-points changes the gradient by 19%.", "By Löwdin's projections in our DFT code, Pt's d orbitals hold 9.04 electrons, and dxy + dx²−y² − (dxz + dyz)/2 − dz² is −0.06, with z along the axis of Vzz. These counts move charge from anions to cations, so they compare only between sites with like neighbours, and to about 0.03 electron. A positive imbalance makes Vzz more positive, but uneven p orbitals, which aren't counted, often outweigh it.", "The gradient at Pd1, Pd2 and Pt is what is left of large parts that cancel. In our repeats of gradients over 0.3 × 10²¹ V/m² that passed our other checks, our DFT code's and VASP's sizes differed by over a quarter at 3 of 36 sites of Pd.", "At Pd1, Pd2 and Cu, a coarser mesh of k-points may change the gradient by up to a quarter, or by 0.04 × 10²¹ V/m² where it is small.", "The remaining notes are on the crystal's structure and ground state.", "DFT often gives a metal weak moments that the real one lacks, so this one's may not be real."]}, "run_times": {"this_property": ["Our DFT code, r²SCAN single point with electric field gradients (18 atoms, 704 k-points, spin-polarised): 86 s on 16 vCPUs (Intel Xeon).", "Our DFT code, r²SCAN single point with electric field gradients on a coarser k-mesh as a check (18 atoms, 350 k-points, spin-polarised): 2.4 min on 4 vCPUs (Intel Xeon).", "Our DFT code, r²SCAN single point (18 atoms, 350 k-points, spin-polarised): 67 s on 16 vCPUs (Intel Xeon).", "Together these used 50 vCPU-minutes."]}}